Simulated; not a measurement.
{"formula": "Ba3Sr3AuIn2", "space_group": "P-62m", "property": "Mössbauer parameters", "of": {"nucleus": "197Au"}, "method": {"name": "r²SCAN", "program": "dft", "known_error": "Those of linear gold(I) were 11 to 38% too small, and those of square-planar gold(III) up to 1.9 mm/s off, most of all where the measured one is near zero. These runs use the DFT code's usual PAW data, as the ground state did."}, "notes": ["The hyperfine field rests on the calculated magnetic order, leaves out its orbital and dipolar parts, which can be as large, and isn't given as a value. It has hardly been tested at this nucleus, and may be several times off.", "Spin–orbit coupling is left out, which can move the gradients at and beside Au and In. In our tests it moved some heavy elements' by next to nothing, and Bi's in Bi₂Se₃ by over half.", "The gradients are those of the magnetic state, whose order, uneven filling of the orbitals or slight distortion can give a site a gradient or an asymmetry that the structure's symmetry forbids.", "The line was fitted to shifts from −1.47 to +2.45 mm/s, so one outside that range may be further off.", "The remaining notes are on the crystal's structure and ground state.", "r²SCAN can give a metal moments that are too large, or that the real one lacks, and can choose the wrong order."], "caution": "The crystal's structure or ground state is in some doubt; see the notes after the results.", "structure": {"cell": {"a": 9.693, "c": 4.645}, "sites": [["Ba", "3f", 0.4152, 0, 0], ["Sr", "3g", 0.7611, 0, 0.5], ["Au", "1a", 0, 0, 0], ["In", "2d", "1/3", "2/3", 0.5]], "relaxed_in": "r²SCAN", "starting_structure": "a calculated one from the Alexandria database"}, "values": {"sites": {"Au": {"isomer_shift_mm_per_s": null, "quadrupole_splitting_mm_per_s": 1.95, "Vzz_1e21_V_per_m2": 18.4, "asymmetry": 0, "Vzz_axis": "along c", "contact_hyperfine_field_T": null}}}, "ground_state": {"method": "r²SCAN", "program": "dft", "energy_above_hull_meV_per_atom": 67, "magnetic_order": "ferromagnetic", "kind_of_order_is_decided_in_this_method": false}, "notes_on_the_results": {"notes": ["The parameters are for atoms at rest. Velocities are for the γ ray of 77.3 keV. The splitting has the sign of eQVzz, for the ground level's tabulated quadrupole moment Q of +547 mb (Stone, IAEA, INDC(NDS)-0833, 2021).", "At Au the isomer shift comes out as +6.06 mm/s.", "At Au the calculation gives a contact hyperfine field of −115.1 T, counted as positive along the crystal's net spin moment.", "The isomer shift is against a source in Pt, from the density at the nucleus by a straight line that is fitted to the measured shifts of 12 sites. It misses those by nearly a fifth of their range, so the shift isn't given as a value.", "The remaining notes are on the crystal's structure and ground state.", "In its magnetic order, a distortion shifts atoms by up to 0.01 Å, which is averaged out in the structure that is given.", "Spin–orbit coupling takes the ground state's density of states at the Fermi level from 0.52 to 0.62 per eV per atom."]}, "run_times": {"this_property": ["r²SCAN single point with electric field gradients (18 atoms, 7×7×7 k-mesh, spin-polarised): 5.6 min on 16 vCPUs (Intel Xeon).", "r²SCAN single point with electric field gradients on a coarser k-mesh as a check (18 atoms, 150 k-points, spin-polarised): 14 min on 4 vCPUs (Intel Xeon).", "Together these used 2.4 vCPU-hours."]}}